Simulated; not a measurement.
{"formula": "Sr6Sn2NSe", "space_group": "Fm-3m", "property": "Mössbauer parameters", "of": {"nucleus": "119Sn"}, "method": {"name": "r²SCAN+rVV10", "program": "dft", "known_error": "In our tests its isomer shifts missed 27 measured ones by 0.12 mm/s on average, and its splittings were typically a quarter off, and too large for tin(II)."}, "notes": ["The parameters are for atoms at rest. Velocities are for the γ ray of 23.87 keV.", "The isomer shift is against CaSnO₃ or SnO₂, from the density at the nucleus by a straight line that is fitted to the measured shifts of 27 sites. How well it ranks similar crystals hasn't been tested.", "The values leave out spin–orbit coupling."], "structure": {"cell": {"a": 10.941}, "sites": [["Sr", "24e", 0.2328, 0, 0], ["Sn", "8c", 0.25, 0.25, 0.25], ["N", "4a", 0, 0, 0], ["Se", "4b", 0.5, 0.5, 0.5]], "relaxed_in": "r²SCAN+rVV10", "starting_structure": "a calculated one from the Alexandria database"}, "values": {"sites": {"Sn": {"isomer_shift_mm_per_s": 1.93, "quadrupole_splitting_mm_per_s": 0}}}, "ground_state": {"method": "r²SCAN+rVV10", "program": "dft", "energy_above_hull_meV_per_atom": 91, "magnetic_order": "none"}, "notes_on_the_results": {"notes": ["By Löwdin's projections, Sn's valence shell holds 1.42 s and 3.17 p electrons. These counts move charge from anions to cations, so they compare only between sites with like neighbours, and to about 0.03 electron. In a few test crystals an s electron was worth about +3.6 mm/s of shift, and a p electron −0.4."]}, "run_times": {"this_property": ["r²SCAN+rVV10 single point with electric field gradients, 2 runs (10 atoms): 14 s (11×11×11 k-mesh) and 15 s (9×9×9 k-mesh) on 16 vCPUs (Intel Xeon).", "r²SCAN+rVV10 single point (10 atoms, 7×7×7 k-mesh): 29 s on 4 vCPUs (Intel Xeon).", "Together these used 9.7 vCPU-minutes."]}}